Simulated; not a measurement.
{"formula": "BiGaAl2O6", "space_group": "C2/c", "property": "relaxed structure and formation energy", "method": {"name": "r²SCAN", "program": "dft", "known_error": "On oxides and halides in our tests, it missed measured formation enthalpies by 0.07 eV per atom and volumes by 1% on average. Its competing phases and elements may have used one too. Put on one zero, their energies agreed within 0.13 meV per atom in nine of ten, but about one magnetic run in fifty ended in another state."}, "notes": ["A learned potential took the relaxation's first steps, and DFT finished it. No distortion of lower symmetry was looked for, except any that an order of spins or orbitals brings, so the crystal may be unstable against one.", "The values with spin–orbit coupling rest on a further run, with no atom moved. All the others leave it out. In our tests on four compounds of Pb, formation energies lay 0.12 eV per atom below measured enthalpies on average without the coupling, and 0.03 below with it.", "The hull is built from a list of measured and predicted phases of these elements, in the same method. Most of those were relaxed by a learned potential and then loosely by DFT, which in a few left the potential's cell as it was.", "Without spin–orbit coupling, which lowers free atoms of Tl, Pb, Bi and Po, the cohesive energy is too high.", "A label such as O1 counts that element's sites, in the structure's order.", "Our list of phases has no other structure of this formula, so none was compared.", "With spin–orbit coupling a gap in r²SCAN is usually too narrow, so it needn't be nearer the real one than the gap without."], "structure": {"cell": {"a": 8.661, "b": 10.683, "c": 6.055, "beta": 116.12}, "sites": [["Bi", "4e", 0, 0.1044, 0.25], ["Ga", "4e", 0, 0.7965, 0.25], ["Al", "8f", 0.1288, 0.4261, 0.1688], ["O", "8f", 0.1003, 0.2671, 0.059], ["O", "8f", 0.1199, 0.4514, 0.4595], ["O", "8f", 0.1317, 0.0782, 0.6875]], "relaxed_in": "r²SCAN", "before_relaxation": {"source": "a calculated one from the Alexandria database", "space_group": "C2/c", "cell": {"a": 8.781, "b": 10.784, "c": 6.097, "beta": 115.92}, "sites": [["Bi", "4e", 0, 0.1045, 0.25], ["Ga", "4e", 0, 0.7966, 0.25], ["Al", "8f", 0.1287, 0.4261, 0.1689], ["O", "8f", 0.0992, 0.2665, 0.0606], ["O", "8f", 0.1194, 0.452, 0.459], ["O", "8f", 0.1328, 0.0786, 0.6876]]}}, "values": {"formation_energy_eV_per_atom": -2.406, "energy_above_hull_meV_per_atom": 112, "cohesive_energy_eV_per_atom": 5.34, "band_gap_eV": 3.22, "gap_is_direct": false, "least_direct_gap_eV": 3.31, "density_g_per_cm3": 5.66, "volume_Å3_per_atom": 12.58, "magnetic_order": "none", "formation_energy_with_spin_orbit_eV_per_atom": -2.354, "band_gap_with_spin_orbit_eV": 2.74, "least_direct_gap_with_spin_orbit_eV": 2.82, "dimensions_of_bonding": 3, "is_polar": false, "nearest_neighbours_Å": {"Al–O": 1.8, "Ga–O": 1.81, "Bi–O": 2.37}, "neighbours": {"Bi": "8 O (6 at 2.37 to 2.45 and 2 at 3.03 Å)", "Ga": "4 O (2 at 1.81 and 2 at 1.90 Å) [GaO₄, with angles of 90, 97, 114 and 136°]", "Al": "5 O at 1.80 to 1.96 Å [AlO₅ trigonal bipyramid]", "O1": "1 Al at 1.80 Å, 1 Ga at 1.81 Å (Al–O–Ga 131°) and 1 Bi at 2.45 Å", "O2": "3 Al (1 at 1.80, 1 at 1.82 and 1 at 1.96 Å) and 1 Bi at 3.03 Å", "O3": "1 Al at 1.86 Å, 1 Ga at 1.90 Å (Al–O–Ga 124°) and 2 Bi at 2.37 and 2.40 Å"}, "shortest_distances_of_other_pairs_Å": {"Al–Al": 2.76, "Bi–Ga": 3.21, "Ga–Al": 3.29, "Bi–Al": 3.58, "Bi–Bi": 3.76}, "lowest_mixture_of_other_formulas": [{"formula": "Bi2Ga2Al2O9", "space_group": "Pbam", "share_of_atoms": 0.75, "formation_energy_eV_per_atom": -2.255, "structure_is_from": "the Materials Project"}, {"formula": "Al2O3", "space_group": "R-3c", "share_of_atoms": 0.25, "formation_energy_eV_per_atom": -3.308, "structure_is_from": "the Materials Project"}], "energy_above_that_mixture_meV_per_atom": 112}, "notes_on_the_results": {"notes": ["Through its 8 O, Bi shares edges with 2 Bi, 3 Ga and 4 Al, and corners with 4 Al. Through its 4 O, Ga shares edges with 3 Bi, and corners with 4 Al. Through its 5 O, Al shares edges with 2 Bi and 2 Al, and corners with 2 Bi, 2 Ga and 2 Al (Al–O–Al 142°).", "The formation energy is relative to rhombohedral Bi, α-Ga, fcc Al and O₂ molecules.", "No moments survive from a start with parallel spins.", "The band gap is indirect, from a point near k = (0.07, 1, −0.33) to a point near k = (0.64, 0.04, −0.11). The least direct gap lies at a point near k = (0.73, 0.13, −0.14). Here k is in the reciprocal axes of the conventional cell.", "Without spin–orbit coupling, a wide gap in r²SCAN of an oxide of Bi is typically within about 10% of the measured edge of absorption."]}, "run_times": {"relaxation_and_ground_state": ["The learned potential PET-MAD, first guess at the structure, which DFT may not use (20 atoms): 21 s on 4 vCPUs (AMD EPYC).", "r²SCAN single point, 2 runs (20 atoms): 7 s (24 k-points) and 19 s (36 k-points, spin-polarised) on 4 vCPUs (AMD EPYC).", "r²SCAN single point (20 atoms, 150 k-points): 7 s on 16 vCPUs (Intel Xeon).", "r²SCAN relaxation (20 atoms, 36 k-points, 6 steps): 8 s on 16 vCPUs (AMD EPYC).", "r²SCAN single point with band energies, 2 runs (20 atoms, 36 k-points): 9 s (bands at 49 k-points) and 10 s (bands at 108 k-points) on 16 vCPUs (AMD EPYC).", "r²SCAN single point with band energies (20 atoms, 36 k-points, bands at 30 k-points): 26 s on 4 vCPUs (AMD EPYC).", "r²SCAN+SOC single point with band energies, 2 runs (20 atoms, 24 k-points): 14 s (bands at 14 k-points) and 14 s (with a search for the band edges over many further k-points) on 16 vCPUs (AMD EPYC).", "Together these used 21 vCPU-minutes."]}}